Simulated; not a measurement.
{"material": "amorphous SiO₂/largely crystalline HfO₂ with an oxide layer of 50% Nd and 50% P", "family": "dipole layers between amorphous silica and largely crystalline hafnia", "design": {"dopant": "Nd", "codopant": "P", "share": 50}, "added_cations_1e14_per_cm2": {"Nd": 3.63, "P": 3.63}, "method": "Learned potentials made this structure. NEP89 quenched the two films, and PET-MAD relaxed them, and then, with every mass set to 25 u, melted the middle of the stack at 5000 K, held it at 3200 K for 4.5 ps, cooled it to 1400 K in 9 ps and then to 100 K, and relaxed it. r²SCAN in our DFT code at 500 eV (PAW, Γ point, dipole correction) then relaxed it for up to 12 steps, towards 0.12 eV/Å. Atoms tagged 0 stayed where the potentials put them, and those tagged 2 moved as one body. The undoped stacks' and crystalline oxides' values were calculated beforehand in our DFT code, with the same PAW files. A threshold shift is the vacuum step of a blank, which is the same stack with a layer of HfO₂, less this stack's. The learned potential is poor for open 4f shells, so it melted La in place of Nd, and only the DFT relaxation tells the two apart. There Nd is trivalent, with its 4f electrons held in the core, so their levels are left out of the gap. In trials with P alone, no chain of bonds joined the silica to the hafnia in 3 of 16 cells. The shift of such a cell is that of two separate faces with the oxide between them, and not of a bonded gate stack.", "check_against_measurements": "This method missed its check: for six elements, differences between mean shifts were 0.32 V off, where 0.25 was allowed and predicting no change gives 0.44. That supports a large change's direction, and not its size. The other quantities are unchecked. No measured shift was compared for Nd. No measured shift was compared for P.", "limits": "There is no silicon channel, gate metal or fixed charge, and the layer was put at the interface by hand. The potentials have no explicit long-range electrostatics. PET-MAD's energies favour large dipoles more than r²SCAN's do, so it probably exaggerates differences between layers. The slab's free faces can set its gap. The melt's height is fixed by an assumed volume for each oxide, which the added thickness mostly repeats.", "note": "This is one small glass. Its step scatters from glass to glass by 0.6 to 1.2 V, depending on the layer, so only the mean of many is a prediction. A state's shares are as our DFT code divides it among the atoms, and another division would give other shares.", "caution": "Some of these results are doubtful; see the notes after them.", "zero_of_the_shifts": "The blank only adds HfO₂ to HfO₂, which should shift nothing, yet its vacuum step lies 0.26 ± 0.05 V from that of the stack with no layer, for an unknown cause. So the zero of these shifts is unsure by about that much, and those from the blank were mostly more negative than the measured ones.", "threshold_shift_of_all_cells_V": {"mean": -0.519, "standard_error": 0.081, "cells": 128, "mean_from_the_stack_with_no_layer": -0.254}, "r2SCAN": {"vacuum_step_hafnia_less_silica_eV": -1.545, "slab_gap_eV": 4.197, "highest_filled_state_shares": {"O": 0.95, "Si": 0.04, "Hf": 0.0, "P": 0.0, "Nd": 0.01}, "lowest_empty_state_shares": {"O": 0.4, "Si": 0.0, "Hf": 0.6, "P": 0.0, "Nd": 0.0}, "threshold_shift_V": 0.179, "largest_force_left_eV_per_angstrom": 0.107, "dopants": {"Nd": {"effective_coordination_number": 5.08, "oxygen_bond_angstrom": 2.347, "share_of_its_oxygens_on_Si": 0.3, "share_of_its_oxygens_on_Hf": 0.5}, "P": {"effective_coordination_number": 3.92, "oxygen_bond_angstrom": 1.539, "share_of_its_oxygens_on_Si": 0.0, "share_of_its_oxygens_on_Hf": 0.69}}, "Si_O_Si_bridges": 45, "oxygens_on_one_Si": 6, "O_O_bonds": 0}, "structure_from_the_learned_potentials": {"cell_angstrom": [10.5, 10.5, 30.0], "elements": "O O O O O Si Si O Si Si Si Si O O O O O O Si O O O Si O Si Si O Si Si O O O O O O Si O O O O Si O O O O Si Si Si O O O Si Si Si O O O O O O O Si O O O Si O O Si Si O O Hf O O O Hf Hf O O O O Hf O O Hf O O Hf O Hf O O O Hf O O O O O Hf Hf O O O O O O O Hf O O O O O O O Hf Hf Hf Hf O O O O O Hf O O Hf Hf O O Hf Hf O O Hf Hf O Hf Hf O O O O O O O P O O O O Nd O O Nd O O O P O P O Nd P Nd", "tags": "000111011101001011000011101100111010001100010100101011000010011110001111122112112121112111222211122221122222211211121122211122222212112112111221111111111111111111111111", "positions_angstrom": [[0.65, 7.372, 8.662], [7.923, 1.244, 8.891], [8.606, 9.774, 5.878], [2.621, 2.822, 13.09], [0.51, 9.372, 10.472], [8.06, 6.648, 9.99], [7.054, 9.508, 6.32], [6.919, 6.874, 11.096], [8.157, 2.825, 9.243], [5.501, 6.305, 11.541], [3.577, 5.791, 7.253], [7.368, 10.154, 13.886], [9.646, 9.429, 8.185], [1.666, 3.479, 5.326], [8.96, 7.951, 10.14], [0.365, 2.667, 7.424], [8.223, 3.826, 12.408], [2.411, 6.859, 10.846], [6.63, 6.561, 7.056], [2.725, 1.775, 6.947], [2.504, 6.864, 6.654], [7.392, 6.573, 8.5], [2.64, 1.209, 12.804], [3.089, 9.363, 10.491], [6.713, 3.652, 11.75], [6.426, 0.661, 8.628], [5.695, 0.6, 10.104], [9.475, 4.128, 11.35], [10.016, 9.482, 6.617], [9.395, 3.806, 5.553], [0.307, 4.155, 12.247], [9.054, 5.446, 10.486], [7.618, 1.165, 14.286], [0.58, 0.2, 6.434], [6.038, 2.281, 12.216], [1.262, 1.297, 7.437], [8.175, 3.65, 7.866], [7.003, 2.709, 5.627], [6.932, 3.516, 10.137], [4.721, 5.66, 10.3], [0.353, 3.848, 6.277], [1.536, 0.612, 8.866], [5.041, 6.431, 7.345], [4.119, 0.673, 12.368], [3.737, 4.37, 6.507], [3.099, 8.116, 11.614], [5.783, 1.675, 5.936], [3.136, 2.977, 5.942], [9.464, 2.95, 10.212], [4.432, 2.27, 5.209], [2.046, 0.601, 14.133], [7.929, 3.869, 6.28], [3.109, 5.555, 10.23], [1.787, 10.355, 10.289], [6.676, 9.743, 7.893], [6.801, 7.912, 6.151], [5.627, 1.62, 7.57], [6.175, 0.134, 5.494], [4.597, 7.534, 12.083], [0.434, 5.36, 6.894], [0.163, 8.031, 6.201], [10.229, 8.514, 9.37], [1.726, 0.954, 11.468], [5.857, 4.912, 12.396], [6.545, 10.157, 12.464], [0.928, 6.899, 7.107], [2.892, 5.455, 8.684], [7.207, 5.324, 6.169], [5.6, 0.765, 11.742], [1.946, 4.193, 12.475], [2.534, 4.251, 10.958], [2.489, 5.266, 13.509], [1.55, 0.191, 20.631], [1.51, 0.113, 22.778], [10.255, 8.218, 24.788], [6.724, 6.438, 21.207], [9.927, 7.453, 19.307], [3.258, 1.529, 23.262], [1.931, 8.442, 16.173], [3.287, 4.118, 20.676], [6.759, 0.16, 24.733], [3.701, 8.034, 17.904], [10.256, 6.778, 23.265], [6.766, 0.951, 21.057], [1.567, 4.037, 18.808], [8.278, 5.039, 20.765], [5.006, 7.892, 22.974], [3.374, 6.64, 21.077], [2.782, 7.901, 19.68], [0.984, 8.987, 19.723], [5.007, 9.366, 24.363], [8.518, 5.364, 22.779], [3.257, 0.16, 24.734], [8.504, 7.89, 22.977], [4.966, 0.241, 20.469], [3.274, 1.465, 21.007], [9.039, 0.746, 18.722], [6.753, 8.218, 24.791], [5.006, 2.644, 22.971], [6.758, 5.409, 24.734], [5.007, 4.115, 24.362], [2.968, 2.723, 19.247], [4.418, 8.05, 15.677], [10.26, 5.409, 24.738], [3.257, 5.411, 24.736], [3.258, 8.22, 24.789], [8.518, 0.112, 22.779], [1.509, 5.363, 22.779], [10.259, 0.158, 24.736], [5.568, 9.136, 17.11], [1.511, 1.394, 19.063], [8.507, 2.641, 22.976], [8.437, 6.034, 19.042], [3.304, 9.505, 20.742], [8.362, 5.929, 15.791], [1.506, 7.891, 22.978], [7.09, 0.164, 17.296], [6.836, 5.541, 17.49], [3.255, 6.78, 23.263], [6.754, 6.78, 23.265], [1.507, 9.365, 24.364], [4.287, 0.244, 16.771], [6.688, 3.896, 20.624], [3.339, 2.627, 17.13], [5.012, 0.117, 22.778], [10.259, 2.968, 24.786], [8.507, 9.364, 24.364], [6.755, 2.97, 24.787], [1.51, 2.641, 22.974], [1.509, 4.114, 24.363], [1.329, 5.065, 20.594], [3.259, 2.969, 24.788], [1.353, 6.546, 19.247], [5.156, 5.182, 20.667], [6.756, 1.531, 23.263], [10.062, 3.997, 20.46], [10.246, 1.027, 21.161], [8.51, 4.115, 24.363], [8.538, 0.113, 20.637], [6.961, 7.641, 17.125], [8.304, 8.107, 15.632], [10.258, 1.528, 23.262], [5.008, 5.365, 22.777], [10.182, 6.518, 21.121], [5.28, 5.516, 18.724], [4.819, 1.679, 18.756], [6.658, 9.248, 15.108], [5.904, 4.942, 15.82], [5.605, 2.314, 16.267], [3.162, 7.622, 16.438], [10.03, 6.995, 17.248], [2.905, 6.13, 16.422], [0.046, 4.675, 16.139], [2.25, 8.53, 12.867], [7.627, 3.161, 15.269], [9.16, 1.525, 16.456], [7.929, 3.841, 17.506], [0.816, 9.266, 14.304], [8.693, 8.811, 20.052], [10.212, 7.028, 14.855], [5.518, 9.468, 19.136], [4.584, 1.677, 17.156], [8.732, 9.202, 13.901], [9.944, 6.042, 16.02], [9.245, 9.537, 16.772], [3.76, 4.404, 15.232], [8.59, 0.365, 17.272], [10.075, 3.085, 18.186]]}, "structure_after_r2SCAN": {"cell_angstrom": [10.5, 10.5, 30.0], "elements": "O O O O O Si Si O Si Si Si Si O O O O O O Si O O O Si O Si Si O Si Si O O O O O O Si O O O O Si O O O O Si Si Si O O O Si Si Si O O O O O O O Si O O O Si O O Si Si O O Hf O O O Hf Hf O O O O Hf O O Hf O O Hf O Hf O O O Hf O O O O O Hf Hf O O O O O O O Hf O O O O O O O Hf Hf Hf Hf O O O O O Hf O O Hf Hf O O Hf Hf O O Hf Hf O Hf Hf O O O O O O O P O O O O Nd O O Nd O O O P O P O Nd P Nd", "tags": "000111011101001011000011101100111010001100010100101011000010011110001111122112112121112111222211122221122222211211121122211122222212112112111221111111111111111111111111", "positions_angstrom": [[0.65, 7.372, 8.662], [7.923, 1.244, 8.891], [8.606, 9.774, 5.878], [2.615, 2.83, 13.088], [0.516, 9.376, 10.473], [8.07, 6.638, 9.985], [7.054, 9.508, 6.32], [6.933, 6.851, 11.095], [8.152, 2.824, 9.236], [5.502, 6.307, 11.53], [3.577, 5.791, 7.253], [7.328, 10.212, 13.747], [9.646, 9.429, 8.185], [1.666, 3.479, 5.326], [8.973, 7.938, 10.147], [0.365, 2.667, 7.424], [8.185, 3.8, 12.39], [2.428, 6.86, 10.833], [6.63, 6.561, 7.056], [2.725, 1.775, 6.947], [2.504, 6.864, 6.654], [7.392, 6.573, 8.5], [2.606, 1.205, 12.81], [3.1, 9.368, 10.462], [6.677, 3.658, 11.705], [6.426, 0.661, 8.628], [5.624, 0.632, 10.057], [9.455, 4.106, 11.344], [10.016, 9.482, 6.617], [9.395, 3.806, 5.553], [0.288, 4.123, 12.235], [9.05, 5.426, 10.479], [7.478, 1.218, 14.168], [0.58, 0.2, 6.434], [5.955, 2.31, 12.15], [1.262, 1.297, 7.437], [8.175, 3.65, 7.866], [7.003, 2.709, 5.627], [6.923, 3.534, 10.102], [4.722, 5.645, 10.297], [0.353, 3.848, 6.277], [1.536, 0.612, 8.866], [5.041, 6.431, 7.345], [4.099, 0.666, 12.407], [3.737, 4.37, 6.507], [3.116, 8.123, 11.588], [5.783, 1.675, 5.936], [3.136, 2.977, 5.942], [9.452, 2.932, 10.208], [4.432, 2.27, 5.209], [1.927, 0.609, 14.1], [7.929, 3.869, 6.28], [3.111, 5.546, 10.228], [1.796, 10.356, 10.282], [6.676, 9.743, 7.893], [6.801, 7.912, 6.151], [5.627, 1.62, 7.57], [6.175, 0.134, 5.494], [4.615, 7.556, 12.048], [0.434, 5.36, 6.894], [0.163, 8.031, 6.201], [10.233, 8.515, 9.371], [1.738, 0.974, 11.441], [5.847, 4.912, 12.382], [6.545, 10.173, 12.313], [0.928, 6.899, 7.107], [2.892, 5.455, 8.684], [7.207, 5.324, 6.169], [5.541, 0.785, 11.691], [1.927, 4.181, 12.433], [2.512, 4.231, 10.918], [2.474, 5.293, 13.415], [1.247, 0.199, 20.344], [1.198, 0.075, 22.503], [9.942, 8.18, 24.513], [6.417, 6.435, 20.928], [9.637, 7.511, 19.058], [2.945, 1.492, 22.986], [1.768, 8.472, 16.043], [3.04, 4.109, 20.395], [6.446, 0.122, 24.458], [3.592, 8.093, 17.708], [9.943, 6.74, 22.99], [6.452, 1.013, 20.837], [1.337, 4.073, 18.539], [8.016, 5.052, 20.488], [4.694, 7.855, 22.699], [2.984, 6.627, 20.79], [2.474, 7.906, 19.371], [0.702, 9.006, 19.434], [4.694, 9.328, 24.088], [8.205, 5.327, 22.504], [2.944, 0.123, 24.459], [8.191, 7.853, 22.702], [4.691, 0.267, 20.197], [2.958, 1.466, 20.732], [8.743, 0.908, 18.51], [6.44, 8.181, 24.516], [4.694, 2.606, 22.696], [6.446, 5.371, 24.458], [4.695, 4.078, 24.087], [2.678, 2.717, 18.977], [4.251, 8.142, 15.447], [9.947, 5.372, 24.463], [2.945, 5.373, 24.461], [2.945, 8.183, 24.514], [8.206, 0.075, 22.504], [1.197, 5.325, 22.504], [9.947, 0.121, 24.461], [5.428, 9.21, 16.85], [1.189, 1.423, 18.789], [8.195, 2.604, 22.701], [8.166, 6.099, 18.797], [3.034, 9.519, 20.38], [8.214, 5.943, 15.499], [1.194, 7.853, 22.703], [6.883, 0.307, 16.985], [6.635, 5.607, 17.254], [2.943, 6.743, 22.988], [6.442, 6.742, 22.99], [1.195, 9.328, 24.089], [4.105, 0.289, 16.496], [6.433, 3.893, 20.369], [3.059, 2.632, 16.855], [4.699, 0.079, 22.503], [9.946, 2.931, 24.51], [8.195, 9.327, 24.088], [6.443, 2.932, 24.512], [1.197, 2.604, 22.699], [1.197, 4.077, 24.088], [1.091, 5.102, 20.298], [2.947, 2.931, 24.513], [1.039, 6.561, 18.931], [4.904, 5.149, 20.38], [6.444, 1.494, 22.988], [9.791, 4.023, 20.159], [9.948, 1.02, 20.9], [8.198, 4.077, 24.088], [8.213, 0.173, 20.369], [6.803, 7.697, 16.912], [8.212, 8.153, 15.482], [9.946, 1.49, 22.987], [4.696, 5.328, 22.502], [9.893, 6.537, 20.852], [5.05, 5.487, 18.441], [4.556, 1.733, 18.49], [6.577, 9.258, 14.9], [5.761, 4.992, 15.571], [5.324, 2.438, 16.012], [3.033, 7.679, 16.245], [9.741, 7.1, 16.973], [2.81, 6.186, 16.255], [-0.116, 4.725, 16.017], [2.268, 8.553, 12.832], [7.401, 3.237, 15.105], [8.993, 1.642, 16.245], [7.73, 3.908, 17.295], [0.736, 9.248, 14.151], [8.426, 8.88, 19.806], [10.132, 7.028, 14.631], [5.41, 9.593, 18.876], [4.339, 1.724, 16.892], [8.731, 9.313, 13.812], [9.776, 6.07, 15.782], [9.062, 9.645, 16.655], [3.615, 4.403, 15.154], [8.382, 0.49, 17.044], [9.85, 3.134, 17.943]]}, "notes_on_the_results": {"known_limit": "Where our DFT code holds a lanthanide's 4f shell in the core, it uses pslibrary's PAW files with an added f projector. That projector was set by agreement with VASP, so a repeat in VASP isn't wholly independent. "}, "run_times": ["melt and quench of 2 cells with the learned potential PET-MAD, 64 runs (168 atoms): 2,090 to 5,038 s each on 4 vCPUs (AMD EPYC, Intel Xeon).", "r²SCAN relaxation in our DFT code, 128 runs (168 atoms): 156 to 801 s each on 16 vCPUs (AMD EPYC, Intel Xeon).", "HSE06 single point in our DFT code, 4 runs (168 atoms): 459 to 855 s each on 16 vCPUs (AMD EPYC, Intel Xeon)."]}